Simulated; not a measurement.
{"formula": "Ni0.875Cr0.125O", "space_group": "Fm-3m", "property": "random alloy", "of": {"alloy": "Ni1-xCrxO", "x": 0.125}, "method": {"name": "r²SCAN+U (U = 1 eV on Cr and 2.4 eV on Ni) on a special quasirandom cell of 64 atoms, at 0 K and without the entropy of mixing", "program": "The DFT code, and icet 4.0 for the arrangement", "known_error": "We have no test on such alloys, and in our tests on eight alloys of two metals, the mixing energy missed the measured or fitted one by 17 meV per atom on average, and by 48 in Cu–Au."}, "notes": ["r²SCAN+U can choose the wrong magnetic order for an end member, or give one to a crystal that really has none.", "The cell holds only 4 Cr atoms, so it is a rough stand-in for a random alloy.", "The distances are means over each shared site's 6 nearest atoms.", "The formation energy is relative to Cr's fitted energy, Ni's fitted energy and O₂'s fitted energy."], "caution": "Some of these results are doubtful; see the notes after them.", "values": {"mixing_energy_meV_per_atom": 29.3, "interaction_parameter_eV_per_shared_site": 0.536, "formation_energy_eV_per_atom": -1.268, "net_spin_moment_μB_per_atom": null, "mean_sizes_of_spin_moments_in_atomic_spheres_μB": {"Cr": 3.03, "Ni": 1.64}, "density_g_per_cm3": 6.58, "volume_Å3_per_atom": 9.31, "volume_above_vegards_law_percent": -1.9, "mean_nearest_neighbour_distances_Å": {"Ni–O": 2.1, "Cr–O": 2.12}}, "structure": {"cell": {"a": 4.208}, "sites": [[{"Ni": 0.875, "Cr": 0.125}, "4a", 0, 0, 0], ["O", "4b", 0.5, 0.5, 0.5]], "relaxed_in": "r²SCAN+U", "starting_structure": "one between the relaxed NiO and CrO, both begun in the structure of NiO, which is a measured one from the Crystallography Open Database"}, "ground_state": {"method": "r²SCAN+U", "program": "dft", "energy_above_hull_meV_per_atom": 106}, "notes_on_the_results": {"notes": ["Those differ slightly, which adds to the error of any difference between the runs, and can by itself fail a check.", "The cell has no gap in r²SCAN+U, so HSE06 wasn't run.", "CrO relaxes far from this structure, into space group Pmmn, and the mixing energy and Vegard's law are taken from that form.", "Among measured and predicted phases the hull is of NiO (Fm-3m), Cr2O3 (R-3c) and Ni, and lies 77 meV per atom below those end members.", "The mixing energy takes the end members on the cell's own k-points, and would be 29.3 meV per atom with them on their usual meshes. In our tests on small cells of metals, the k-points left errors of up to 4 meV per atom in the mixing energy.", "The cell's spins were started in the antiferromagnetic order that was found for NiO, with its ions' orbitals filled as in the end members. No other start was tried, so a lower state may exist, and a real alloy's spins may be disordered. The mixing energy is taken from each end member's own lowest state, which for CrO is antiferromagnetic.", "The cell's net moment of 0.06 μB per atom doesn't count as a value, since it depends on how this one arrangement shares the atoms between the two directions of spin.", "The cell comes out as a metal with its U, which suits insulators: a U favours moments, and an order of charges or orbitals that would open a gap can be missed.", "The structure is the supercell's average, in NiO's symmetry, and the atoms lie up to 0.16 Å from its sites. A learned potential took the relaxation's first steps, and DFT finished it.", "The lowest calculated mixture of competing phases rests on the fitted energy of Ni, with which that metal's compounds are usually off by 0.1 eV for each of its atoms, and seldom by over 0.3. Alloys and other metal-rich compounds of Ni are left out in r²SCAN+U, and one of them might lower the mixture."]}, "run_times": {"this_property": ["r²SCAN+U single point, 10 runs: from 2 s (2 atoms, 8×8×8 k-mesh, light settings) to 7 s (4 atoms, 1,323 k-points, spin-polarised) on 4 vCPUs (Intel Xeon), summing to 35 s.", "r²SCAN+U relaxation, 2 runs (spin-polarised, 5 steps): 7 s (4 atoms, 256 k-points) and 10 s (2 atoms, 8×8×8 k-mesh) on 4 vCPUs (Intel Xeon).", "r²SCAN+U single point with band energies, 2 runs (4 atoms, 1,323 k-points, spin-polarised): 10 s (bands at 35 k-points) and 11 s (bands at 156 k-points) on 4 vCPUs (Intel Xeon).", "The learned potential PET-OMat, first guess at the structure, which DFT may not use (2 atoms): 12 s on 4 vCPUs (AMD EPYC).", "r²SCAN+U single point, 33 runs (spin-polarised): from 4 s (2 atoms, 432 k-points) to 23 s (4 atoms, 2,304 k-points) on 4 vCPUs (AMD EPYC), summing to 4.3 min.", "r²SCAN+U single point, 4 runs (spin-polarised): from 8 s (8 atoms, 256 k-points, light settings) to 10 min (64 atoms, 144 k-points) on 16 vCPUs (AMD EPYC), summing to 17 min.", "r²SCAN+U search for the lowest filling of the orbitals, 3 runs (spin-polarised, light settings): from 2 s to 6 s (both of those: 2 atoms, 5×5×5 k-mesh) on 4 vCPUs (AMD EPYC), summing to 12 s.", "r²SCAN+U relaxation, 13 runs (spin-polarised): from 7 s (4 atoms, 192 k-points, 2 steps) to 38 s (2 atoms, 17×17×17 k-mesh, 9 steps) on 4 vCPUs (AMD EPYC), summing to 3.4 min.", "r²SCAN+U relaxation, 7 runs (spin-polarised): from 8 s (4 atoms, 800 k-points, 2 steps) to 2.8 min (64 atoms, 16 k-points, 7 steps) on 16 vCPUs (AMD EPYC), summing to 4.2 min.", "r²SCAN+U single point (4 atoms, 864 k-points, spin-polarised, light settings): 7 s on 4 vCPUs (AMD EPYC).", "r²SCAN+U single point with band energies (8 atoms, 400 k-points, bands at 130 k-points, spin-polarised): 9 s on 16 vCPUs (AMD EPYC).", "r²SCAN+U single point with band energies, 2 runs (8 atoms, 400 k-points, spin-polarised): 14 s (bands at 27 k-points) and 14 s (bands at 14 k-points) on 4 vCPUs (AMD EPYC).", "The learned potential PET-OMat, relaxations of the shaken end members, with the choice of their supercell (64 atoms): 28 s on 4 vCPUs (AMD EPYC).", "icet and the learned potential PET-OMat, search for a special quasirandom structure, and its relaxation to start DFT from (64 atoms): 28 s on 4 vCPUs (AMD EPYC).", "Together these used 6.4 vCPU-hours.", "Its runs, timed or not, include those on its pure end members."]}}